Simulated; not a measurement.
{"material": "amorphous La₀.₉Sc₀.₁O₁.₅ on Si", "family": "amorphous insulators on silicon, germanium and other cubic channels", "design": {"channel": "Si", "host": "La", "guest": "Sc", "share": 0.1, "nitrogen": 0}, "what": "one cell of amorphous La₀.₉Sc₀.₁O₁.₅", "formula": "La34Sc4O57", "method": "Quenched from the melt with the learned potential PET-MAD, which also gave the vibrations, and relaxed with its cell in r²SCAN (our DFT code). The gap with vibrations is from one snapshot, so its difference from the gap at rest is noisy. A gap is at Γ. It passes over one filled level for every 20 anions, and up to as many empty ones that are spread over fewer than ten atoms. The optical permittivity is from r²SCAN in VASP.", "check_against_measurements": {"summary": "This method failed its check, against internal photoemission from one group on 12 channels and photoemission from seven groups on silicon. Between channels, a change in the insulator's conduction edge over the channel's valence edge was 0.68 eV off (root mean square), where 0.5 was allowed and predicting no change gives 0.70. A change of insulator was 0.69 eV off for electrons, against 0.64, and 0.87 for holes, against 0.92. Without silica, both were about twice as far off as predicting no change. Against internal photoemission, the conduction edges of insulators other than silica lay 0.5 eV too low on silicon, on average, and 0.5 eV too high on germanium. Barriers for holes were 0.7 eV too high on average, and Al₂O₃'s and HfO₂'s on silicon 0.9 to 2.3 eV too high. Nine of the alloy channels weren't compared, SiGe among them. The channel's gap, which the barrier for electrons subtracts, is unchecked, as are the density, the permittivity and the bonds.", "properties": {}}, "caveats": ["By our own rule, a cell is partly crystallised if its cations' strongest Bragg peak is over half a perfect crystal's. Glassy ones have 0.15 to 0.4 of it, and some lie between.", "The hybrid's gaps of these glasses can miss those of real films by about 2 eV either way. Silica's is 9.9 eV against a measured 8.9 (Afanas'ev and Stesmans, 2000)."], "quench_ps": 13.8, "partly_crystallised": false, "density_g_cm3": 5.88, "optical_permittivity_zz": 4.178, "gap_ev": {"r2scan": 3.885, "hse06": 4.883, "dielectric_dependent_pbe0": 5.53, "dielectric_dependent_pbe0_with_vibrations": 5.219}, "cations": {"La": {"anions_around": 6.235, "median_bond_angstrom": 2.444}, "Sc": {"anions_around": 5.25, "median_bond_angstrom": 2.104}}, "largest_force_left_ev_angstrom": 0.022, "structure_from_learned_potential": {"lattice_angstrom": [[11.783, 0.0, 0.0], [0.0, 11.783, 0.0], [0.0, 0.0, 11.783]], "sites_fractional": [["O", 0.0567, 0.7952, 0.5808], ["O", 0.7608, 0.4169, 0.838], ["Sc", 0.0569, 0.3976, 0.5545], ["La", 0.8951, 0.524, 0.7505], ["La", 0.4231, 0.5026, 0.7741], ["O", 0.1857, 0.3316, 0.4714], ["La", 0.6182, 0.7507, 0.8638], ["O", 0.4081, 0.8494, 0.5313], ["La", 0.2217, 0.8455, 0.8863], ["La", 0.6363, 0.3342, 0.6982], ["La", 0.2101, 0.9125, 0.5325], ["La", 0.4307, 0.7666, 0.3508], ["O", 0.074, 0.2215, 0.9149], ["O", 0.38, 0.9106, 0.2123], ["La", 0.876, 0.2611, 0.9047], ["Sc", 0.1342, 0.6663, 0.6824], ["La", 0.7989, 0.9263, 0.3796], ["O", 0.6002, 0.8987, 0.3692], ["O", 0.7638, 0.4685, 0.5843], ["O", 0.0234, 0.5627, 0.592], ["O", 0.5495, 0.1492, 0.1806], ["La", 0.5393, 0.4525, 0.3319], ["La", 0.8845, 0.9511, 0.0383], ["O", 0.5869, 0.743, 0.0912], ["O", 0.0194, 0.3422, 0.7146], ["La", 0.6996, 0.4949, 0.0094], ["O", 0.2529, 0.7862, 0.6912], ["O", 0.7744, 0.6809, 0.7367], ["Sc", 0.4245, 0.7883, 0.6935], ["O", 0.7513, 0.9884, 0.5847], ["O", 0.0778, 0.0815, 0.5394], ["La", 0.4086, 0.1279, 0.8324], ["La", 0.993, 0.6801, 0.4151], ["La", 0.1703, 0.8586, 0.207], ["La", 0.4045, 0.6309, 0.06], ["O", 0.5466, 0.5735, 0.9125], ["La", 0.025, 0.6537, 0.0276], ["O", 0.2073, 0.7821, 0.383], ["O", 0.9501, 0.8007, 0.2542], ["La", 0.8747, 0.1381, 0.5867], ["La", 0.2229, 0.4546, 0.3014], ["La", 0.7528, 0.19, 0.2044], ["La", 0.3695, 0.1219, 0.2755], ["O", 0.7944, 0.3377, 0.0745], ["O", 0.8398, 0.604, 0.0998], ["O", 0.992, 0.4736, 0.9435], ["O", 0.2765, 0.2656, 0.7423], ["O", 0.0895, 0.9436, 0.031], ["O", 0.3749, 0.5841, 0.2616], ["O", 0.7698, 0.202, 0.7413], ["O", 0.9426, 0.0293, 0.754], ["O", 0.7857, 0.8709, 0.8894], ["O", 0.5522, 0.4629, 0.1386], ["La", 0.5459, 0.9963, 0.5408], ["La", 0.0515, 0.1827, 0.36], ["O", 0.333, 0.4602, 0.973], ["O", 0.3283, 0.1676, 0.0303], ["La", 0.9661, 0.4069, 0.1672], ["O", 0.2299, 0.5332, 0.7369], ["O", 0.7273, 0.352, 0.3271], ["O", 0.1754, 0.0511, 0.2679], ["O", 0.2582, 0.0115, 0.7755], ["Sc", 0.8351, 0.4313, 0.4276], ["O", 0.5236, 0.1585, 0.6677], ["O", 0.1472, 0.3038, 0.2081], ["O", 0.9327, 0.3014, 0.4926], ["O", 0.404, 0.764, 0.8729], ["O", 0.5206, 0.6525, 0.6811], ["O", 0.7493, 0.9363, 0.1781], ["O", 0.5859, 0.6436, 0.3705], ["O", 0.5401, 0.0103, 0.9319], ["O", 0.5152, 0.3158, 0.8651], ["O", 0.8121, 0.5922, 0.3733], ["O", 0.835, 0.776, 0.5087], ["La", 0.4548, 0.3148, 0.0492], ["La", 0.6933, 0.0319, 0.8101], ["O", 0.9545, 0.1888, 0.1681], ["O", 0.5601, 0.8922, 0.7172], ["O", 0.3743, 0.0872, 0.4638], ["La", 0.1371, 0.1411, 0.079], ["O", 0.0085, 0.4657, 0.3683], ["La", 0.167, 0.3977, 0.8688], ["La", 0.5567, 0.9512, 0.1159], ["La", 0.3581, 0.2693, 0.5514], ["La", 0.8971, 0.8418, 0.6938], ["O", 0.3894, 0.3213, 0.3291], ["O", 0.2197, 0.7338, 0.0508], ["O", 0.0456, 0.7123, 0.8211], ["O", 0.4841, 0.4114, 0.5872], ["La", 0.685, 0.65, 0.5494], ["O", 0.8568, 0.1069, 0.377], ["O", 0.7854, 0.1042, 0.9831], ["La", 0.1132, 0.1355, 0.7342], ["La", 0.7364, 0.7078, 0.2276], ["O", 0.1011, 0.5457, 0.1605]]}, "structure_after_r2scan": {"lattice_angstrom": [[11.864, -0.224, -0.175], [-0.224, 12.162, 0.191], [-0.175, 0.191, 11.388]], "sites_fractional": [["O", 0.0418, 0.7835, 0.5662], ["O", 0.7773, 0.4066, 0.8214], ["Sc", 0.0598, 0.3986, 0.5622], ["La", 0.885, 0.5482, 0.7526], ["La", 0.4308, 0.4949, 0.7607], ["O", 0.1933, 0.3518, 0.4814], ["La", 0.6449, 0.7306, 0.855], ["O", 0.3917, 0.8288, 0.5343], ["La", 0.2239, 0.8823, 0.8925], ["La", 0.652, 0.3308, 0.6705], ["La", 0.2159, 0.9169, 0.5065], ["La", 0.4314, 0.7378, 0.3402], ["O", 0.0821, 0.2568, 0.9186], ["O", 0.3854, 0.9012, 0.2182], ["La", 0.8835, 0.2467, 0.8831], ["Sc", 0.1349, 0.6953, 0.6912], ["La", 0.7592, 0.9253, 0.3619], ["O", 0.5911, 0.8389, 0.4176], ["O", 0.7732, 0.5033, 0.5747], ["O", 0.0726, 0.5313, 0.6851], ["O", 0.6081, 0.0565, 0.2525], ["La", 0.5772, 0.4118, 0.3612], ["La", 0.8887, 0.9296, 0.0351], ["O", 0.5355, 0.7307, 0.1447], ["O", 0.9989, 0.2991, 0.6921], ["La", 0.6638, 0.4442, 0.9922], ["O", 0.2366, 0.8473, 0.698], ["O", 0.7838, 0.7056, 0.7125], ["Sc", 0.4026, 0.7707, 0.7083], ["O", 0.7656, 0.9753, 0.5732], ["O", 0.1018, 0.0824, 0.5343], ["La", 0.4215, 0.1848, 0.8724], ["La", 0.9938, 0.6978, 0.3782], ["La", 0.179, 0.8676, 0.1957], ["La", 0.3813, 0.6493, 0.0295], ["O", 0.5344, 0.5791, 0.9209], ["La", 0.009, 0.6687, 0.0294], ["O", 0.1976, 0.7602, 0.3679], ["O", 0.9817, 0.7956, 0.1858], ["La", 0.8635, 0.1543, 0.5547], ["La", 0.1916, 0.5045, 0.3307], ["La", 0.7768, 0.1704, 0.1861], ["La", 0.4041, 0.0999, 0.2727], ["O", 0.8038, 0.321, 0.0617], ["O", 0.7803, 0.6296, 0.0092], ["O", 0.0039, 0.4889, 0.9513], ["O", 0.2853, 0.3015, 0.7391], ["O", 0.0888, 0.9606, 0.0286], ["O", 0.3471, 0.5643, 0.2354], ["O", 0.7648, 0.1868, 0.7281], ["O", 0.9611, 0.0448, 0.7631], ["O", 0.7832, 0.8808, 0.8716], ["O", 0.5548, 0.4077, 0.1575], ["La", 0.5306, 0.9744, 0.5504], ["La", 0.0809, 0.1866, 0.3523], ["O", 0.3132, 0.4694, 0.9595], ["O", 0.3511, 0.192, 0.0848], ["La", 0.9747, 0.398, 0.1381], ["O", 0.2902, 0.6313, 0.7351], ["O", 0.7213, 0.2989, 0.4701], ["O", 0.197, 0.056, 0.2616], ["O", 0.2484, 0.0745, 0.8735], ["Sc", 0.8413, 0.4287, 0.4349], ["O", 0.5152, 0.1522, 0.6837], ["O", 0.1652, 0.353, 0.2132], ["O", 0.957, 0.3059, 0.445], ["O", 0.4041, 0.798, 0.8938], ["O", 0.5282, 0.6556, 0.687], ["O", 0.7396, 0.8711, 0.1602], ["O", 0.5795, 0.6034, 0.3688], ["O", 0.5385, 0.0493, 0.9478], ["O", 0.5394, 0.3492, 0.8513], ["O", 0.7842, 0.4801, 0.2812], ["O", 0.806, 0.7374, 0.3908], ["La", 0.363, 0.3743, 0.1401], ["La", 0.6706, 0.0337, 0.8106], ["O", 0.9831, 0.1986, 0.1638], ["O", 0.5539, 0.8817, 0.7241], ["O", 0.367, 0.0661, 0.474], ["La", 0.1549, 0.1411, 0.0603], ["O", 0.0023, 0.5179, 0.4493], ["La", 0.1581, 0.4237, 0.845], ["La", 0.554, 0.9242, 0.1057], ["La", 0.3631, 0.2566, 0.5464], ["La", 0.9063, 0.8712, 0.6982], ["O", 0.4158, 0.2854, 0.3398], ["O", 0.2021, 0.7421, 0.0438], ["O", 0.0404, 0.7429, 0.823], ["O", 0.4902, 0.4034, 0.5692], ["La", 0.6688, 0.6724, 0.538], ["O", 0.8726, 0.0894, 0.3553], ["O", 0.7965, 0.0912, 0.0001], ["La", 0.1233, 0.1483, 0.7296], ["La", 0.713, 0.6652, 0.2071], ["O", 0.0469, 0.5682, 0.2061]]}, "run_times": ["r²SCAN and HSE06 on the channel's crystal in our DFT code (8 atoms): 26 s on 16 vCPUs (Intel Xeon).", "melt, quench and vibrations of the glass with PET-MAD, 6 runs (95 atoms): 1,626 to 1,825 s each on 4 vCPUs (AMD EPYC).", "r²SCAN relaxation of the glass in our DFT code, 6 runs (95 atoms): 167 to 710 s each on 16 vCPUs (AMD EPYC, Intel Xeon).", "levels of the glass in our DFT code, once with HSE06 and twice with dielectric-dependent PBE0, 6 runs (95 atoms): 281 to 521 s each on 16 vCPUs (AMD EPYC).", "melt and quench of the insulator on the channel with PET-MAD, 10 runs (204 atoms): 516 to 939 s each on 16 vCPUs (AMD EPYC, Intel Xeon).", "r²SCAN relaxation of the stack in our DFT code, 10 runs (204 atoms): 164 to 266 s each on 16 vCPUs (AMD EPYC, Intel Xeon)."]}